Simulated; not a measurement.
{"formula": "InGa2As3", "space_group": "Cc", "property": "point defect", "of": {"defect": "C on As's site", "site": ["As", "4a", 0.364, 0.4071, 0.1102]}, "method": {"name": "HSE06 supercell at one k-point, with the atoms held where r²SCAN+rVV10 left them after a search in PBEsol, and corrected for its size", "program": "VASP 6.6.1, with our DFT code for the band gap and the permittivities, and pydefect 0.10.1 for the correction", "known_error": "Only two deep acceptors' levels were checked, which were 0.06 and 0.13 eV deeper than measured."}, "notes": ["Only the nearest neighbours are listed, so longer bonds may be left out.", "A shallow level's depth isn't the hybrid's own, since the model takes its mass and permittivity from the study in r²SCAN."], "caution": "Some of these results are doubtful; see the notes after them.", "values": {"host_band_gap_eV": 1.01, "stable_charges": [0, -1], "transition_levels": [{"charges": "0/-1", "above_valence_band_eV": 0.02, "below_conduction_band_eV": 0.99, "kind": "shallow acceptor"}]}, "structure": {"cell": {"a": 7.085, "b": 12.295, "c": 7.073, "beta": 109.27}, "sites": [["In", "4a", 0, 0.086, 0], ["Ga", "4a", 0.0003, 0.417, -0.0001], ["Ga", "4a", 0.4992, 0.246, -0.0006], ["As", "4a", 0.364, 0.4071, 0.1102], ["As", "4a", 0.3675, 0.2399, 0.6302], ["As", "4a", 0.3918, 0.0817, 0.1321]], "relaxed_in": "r²SCAN+rVV10", "starting_structure": "a calculated one from the Alexandria database"}, "ground_state": {"method": "r²SCAN+rVV10", "program": "our DFT code", "energy_above_hull_meV_per_atom": 11, "magnetic_order": "none"}, "notes_on_the_results": {"notes": ["Charges from +1 to −1 were calculated, in a supercell of 48 atoms whose images lie 10.8 Å apart. There, at one mean-value k-point, away from Γ, VASP relaxed twelve defect structures with PBEsol, and then, with r²SCAN+rVV10, the best at each charge that the defect held. A relaxation stops, often at its first step in the second functional, once it is predicted to gain under 4 meV more in the first or 8 meV in the second, and that gain is counted. One that runs out of steps may have up to 50 meV left. The size correction (after Kumagai and Oba) uses a static permittivity of 14.3 to 14.4 by axis. Of three sites it is on the one that is lowest at a charge of −1, by 0.04 and 0.05 eV in PBEsol. Its other charges were started only there, and on another site its levels may differ.", "VASP then ran HSE06 on two of the defect's structures and on the perfect cell, with the atoms held. Those are the states that were stable in r²SCAN or might become so, and the hybrid hasn't tested any other charge. The valence-band top is the perfect cell's highest level, moved by r²SCAN's step from its k-point to the true top, and the gap of 1.0 eV is HSE06's by our DFT code.", "As the Fermi level rises through the gap, the defect's charge goes from 0 to −1. (0/−1) is shallow: no deeper state of its hole was found, and a hydrogen-like model with a calculated band mass of 0.29 free-electron masses binds it by roughly 0.019 eV. No positive state was found to be stable in the gap.", "Counting from the valence-band top, the study from r²SCAN+rVV10's energies, in the same gap, has (0/−1) shallow, about 0.019 eV from the valence-band top by a hydrogen-like model.", "At a charge of −1, it has 2 Ga at 2.02 Å and 2 In at 2.24 Å, where As had 2 Ga at 2.44 Å and 2 In at 2.61 Å.", "In HSE06 some of the charge is in a band at a charge of 0, so that state is left out.", "These further numbers aren't settled. A state at a charge of 0 isn't counted, since some of the charge is in a band. If it is counted, then by HSE06's own states, at 0 and −1, (0/−1) lies 0.16 eV above the valence-band top. The energy of so spread a hole depends on the cell. At its one k-point, the perfect crystal's highest filled level lies 0.11 eV below the valence-band top, and the hole gains up to 0.11 eV by exchange with itself.", "The remaining notes are on the crystal's structure and ground state.", "At its size, the gap in r²SCAN+rVV10 is typically 20 to 40% too narrow, by our tests, and can be under half the real one."]}, "run_times": {"this_property": ["Our DFT code, r²SCAN single point, 2 runs (12 atoms): 11 s (36 k-points) and 29 s (135 k-points) on 4 vCPUs (AMD EPYC).", "Our DFT code, r²SCAN single point with band energies (12 atoms, 100 k-points, bands at 150 k-points): 32 s on 16 vCPUs (AMD EPYC).", "Our DFT code, r²SCAN single point with band energies, 2 runs (12 atoms): 19 s (4×4×4 k-mesh, bands at 4 k-points) and 25 s (100 k-points, bands at 5 k-points) on 4 vCPUs (AMD EPYC).", "Our DFT code, HSE06 single point with band energies (12 atoms, 4×4×4 k-mesh, bands at 2 k-points): 3.1 min on 16 vCPUs (AMD EPYC).", "Our DFT code, r²SCAN DFPT Γ-point phonons, permittivity and Born charges with their ground state (12 atoms, 135 k-points, further k-points of its own for the field's response): 3.8 min on 16 vCPUs (AMD EPYC).", "pydefect, finite-size charge corrections, 12 runs: 2 to 3 s each on 4 vCPUs (AMD EPYC), summing to 29 s.", "Its runs, timed or not, include those on the perfect crystal, and the semilocal search for the defect's structures."]}}